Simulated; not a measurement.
{"formula": "ZrO2", "space_group": "P4_2/nmc", "property": "point defect", "of": {"defect": "Re on Zr's site"}, "method": {"name": "DD-RSH-CAM supercell at one k-point, with the atoms relaxed from where r²SCAN left them after a search in PBEsol, and corrected for its size, with r²SCAN's changes of energy in a larger supercell of 144 atoms", "program": "VASP 6.6.1, with our DFT code for the band gap and the permittivities, and pydefect 0.10.1 for the correction", "known_error": "Only four levels of V to Ni in semiconductors were checked, which were 0.5 eV from measured ones on average and up to 1.2; those tests had no larger supercell, no relaxation in the hybrid and no 4d or 5d guest. This method failed a later check on impurities of many sorts, though it would have passed without the cases in Ge. It missed 6 of 24 measured levels, and we allowed at most a fifth. With each missed one put at a band edge, it was off by 19% of the gap on average, and a guess of mid-gap by 28%. That leaves out 82 more, which it hadn't settled or hadn't been run for. Of the 17 in hosts other than Ge it missed 3, and was off by 14%, against that guess's 25%."}, "notes": ["Charges from +3 to −1 were calculated, in a supercell of 60 atoms whose images lie 9.6 Å apart. There, at one mean-value k-point, away from Γ, VASP relaxed 21 defect structures with PBEsol, and then, with r²SCAN, the best at each charge that the defect held. A relaxation stops, often at its first step in the second functional, once it is predicted to gain under 4 meV more in the first or 8 meV in the second, and that gain is counted. One that runs out of steps may have up to 50 meV left. The size correction (after Kumagai and Oba) uses a static permittivity of 18 to 75 by axis.", "Spin–orbit coupling is left out, though it is strong in the 5d shell of Re, so any level or spin that involves that shell is less sure.", "The remaining notes are on the crystal's structure and ground state.", "The gap in r²SCAN is typically 20 to 30% too narrow, by our tests."], "caution": "Some of these results are doubtful; see the notes after them.", "structure": {"origin_choice": 2, "cell": {"a": 3.601, "c": 5.228}, "sites": [["Zr", "2a", 0.75, 0.25, 0.75], ["O", "4d", 0.25, 0.25, 0.0532]], "relaxed_in": "r²SCAN", "starting_structure": "a calculated one from the Materials Project"}, "values": {"stable_charges": null, "transition_levels": null}, "ground_state": {"method": "r²SCAN", "program": "our DFT code", "energy_above_hull_meV_per_atom": 27, "magnetic_order": "none"}, "notes_on_the_results": {"notes": ["VASP then relaxed the perfect cell and five of the defect's structures in DD-RSH-CAM, on the same lattice. The perfect cell's atoms moved by up to 0.02 Å, which gained 0.04 eV, and the defect's structures were given the same moves beforehand. The valence-band top is the perfect cell's highest level, moved by r²SCAN's step from its k-point to the true top. The gap of 6.66 eV is DD-RSH-CAM's by our DFT code on r²SCAN's structure, plus the 0.04 eV by which relaxing widened it at the cell's k-point. DD-RSH-CAM's share of exact exchange falls from 100% at short range to 20% at long range, which is the inverse of the crystal's electronic permittivity, and is half way between at 0.3 Å. Where a band edge is made of d levels whose shell isn't full, DD-RSH-CAM's gap can be far too wide: by 1 to 3 eV in the monoxides from MnO to NiO (Liu et al., 2020, J. Phys.: Condens. Matter 32, 015502). In our tests it is 0.7 eV too wide in TiO₂, whose shell is empty, and in LiCoO₂, whose cobalt has no moment, it is 6.5 eV where HSE06 gives 4.2.", "With r²SCAN, VASP also relaxed the states that are stable or nearly so in a larger supercell, of 144 atoms whose images lie 12.7 Å apart, and corrected them likewise. That changed their energies by +0.45 eV at +3, +0.23 eV at +2, +0.03 eV at +1, +0.01 eV at 0 and +0.06 eV at −1. DD-RSH-CAM wasn't run in that cell, and its energies at those charges are given the same changes. A still larger cell might move a level by up to as much again, either way.", "Its levels in DD-RSH-CAM aren't settled, since not every run finished soundly.", "Counting from the valence-band top, the study from r²SCAN's energies, in HSE06's gap of 5.7 eV, has (+3/+2) at 2.20 eV; (+2/+1) at 2.61 eV; (+1/0) at 3.90 eV; (0/−1) at 4.40 eV. That puts (+3/+2) 3.51 eV, (+2/+1) 3.10 eV, (+1/0) 1.81 eV and (0/−1) 1.31 eV below HSE06's conduction-band bottom.", "These further numbers aren't settled. DD-RSH-CAM has only a state at a charge of +3, and so no level.", "This defect has settled charges or levels only in r²SCAN, so no other functional confirms them.", "Across a series of dopants on Zr's site in this crystal, r²SCAN, HSE06 and DD-RSH-CAM mostly agree on the trend of the levels that all three give as values. Among 11 dopants, 37 pairs of those levels have the same charges and lie at least 5% of the gap apart in some functional, and all three put 35 of these pairs in the same order. That leaves out any level that one of them doesn't settle, on which they may agree less. On whether a dopant can turn positive, negative, both or neither anywhere in the gap, they agree for 9 of the 9 whose stable charges all three give.", "The remaining notes are on the crystal's structure and ground state.", "The crystal lies 27 meV per atom above another structure of this formula, a measured one (COD 2300296) in space group P2_1/c."]}, "run_times": {"this_property": ["Our DFT code, r²SCAN DFPT permittivity and Born charges with their ground state (6 atoms, 150 k-points, further k-points of its own for the field's response): 7 s on 4 vCPUs (AMD EPYC).", "Our DFT code, RPA@r²SCAN dielectric matrix at one q-point with its ground state (6 atoms, 8 k-points, 609 empty bands, 150 eV screening cutoff): 5 s on 4 vCPUs (AMD EPYC).", "Our DFT code, DD-RSH-CAM single point (6 atoms, 72 k-points): 10 s on 16 vCPUs (AMD EPYC).", "Our DFT code, DD-RSH-CAM's screened stand-in single point with band energies (6 atoms, 72 k-points, bands at 4 k-points): 15 s on 16 vCPUs (AMD EPYC).", "Our DFT code, r²SCAN single point (6 atoms, 150 k-points): 6 s on 4 vCPUs (Intel Xeon).", "Our DFT code, HSE06 single point with band energies (6 atoms, 72 k-points, bands at 4 k-points): 11 s on 16 vCPUs (AMD EPYC).", "Our DFT code, r²SCAN single point with band energies (6 atoms, 256 k-points, bands at 4 k-points): 9 s on 4 vCPUs (Intel Xeon).", "Our DFT code, r²SCAN DFPT Γ-point phonons, permittivity and Born charges with their ground state (6 atoms, 150 k-points, further k-points of its own for the field's response): 19 s on 4 vCPUs (AMD EPYC).", "pydefect, finite-size charge corrections, 28 runs: 2 to 3 s each on 4 vCPUs (Intel Xeon), summing to 58 s.", "Its runs, timed or not, include those on the perfect crystal, and the semilocal search for the defect's structures."]}}